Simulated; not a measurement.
{"formula": "Sc5RuGa4", "space_group": "P4/mmm", "property": "plasma frequency and Fermi velocity", "method": {"name": "r²SCAN", "program": "The DFT code and BoltzTraP2 26.3.1", "known_error": "In our tests on 28 metals, its plasma frequencies missed the measured ones by 13% in the median and were mostly too high, most of all in the magnets Fe and FeSn, at 1.7 and 2.6 times the measured."}, "notes": ["BoltzTraP2 interpolated the bands from 1890 irreducible k-points. The sums over the Fermi surface are at 300 K, without spin–orbit coupling. The plasma frequency is Drude's, unscreened. All electrons are taken to have one mean free path λ, which isn't calculated. Correlations that make electrons heavier are left out."], "structure": {"cell": {"a": 3.294, "c": 16.748}, "sites": [["Sc", "1a", 0, 0, 0], ["Sc", "2g", 0, 0, 0.2065], ["Sc", "2g", 0, 0, 0.4102], ["Ru", "1d", 0.5, 0.5, 0.5], ["Ga", "2h", 0.5, 0.5, 0.1036], ["Ga", "2h", 0.5, 0.5, 0.31]], "relaxed_in": "r²SCAN", "starting_structure": "a calculated one from the Alexandria database"}, "values": {"plasma_frequency_eV": 3.31, "rms_fermi_velocity_1e5_m_per_s": 4.51, "resistivity_times_mean_free_path_1e-16_ohm_m2": 22.7, "lowest_plasma_frequency_eV": 3.04, "highest_plasma_frequency_eV": 3.44, "resistivity_times_mean_free_path_along_best_axis_1e-16_ohm_m2": 22.2, "resistivity_times_mean_free_path_along_worst_axis_1e-16_ohm_m2": 23.8}, "ground_state": {"method": "r²SCAN", "program": "dft", "energy_above_hull_meV_per_atom": 20, "magnetic_order": "none"}, "notes_on_the_results": {"notes": ["The plasma frequency is 3.44 eV in the ab plane and 3.04 along c, with a root mean square of 3.31. On their own k-mesh, these sums have 0.37 states per eV and atom at the Fermi level.", "The resistivity times λ is 22.2 × 10⁻¹⁶ Ω m² in the ab plane and 23.8 along c, with a harmonic mean of 22.7."]}, "run_times": {"this_property": ["r²SCAN single point with band energies (10 atoms, 288 k-points, bands at 56 k-points): 16 s on 4 vCPUs (AMD EPYC).", "r²SCAN single point with band energies, 8 runs (10 atoms, 288 k-points): from 9 s (bands at 128 k-points) to 40 s (bands at 1,890 k-points) on 16 vCPUs (AMD EPYC), summing to 2.5 min.", "BoltzTraP2, band interpolation and Boltzmann transport, 5 runs (10 atoms, 8 bands): from 5 s (128 irreducible k-points) to 25 s (1,890 irreducible k-points) on 4 vCPUs (Intel Xeon), summing to 52 s.", "Together these used 45 vCPU-minutes."]}}